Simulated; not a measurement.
{"formula": "Cs2Se2Cl", "space_group": "C2/m", "property": "optical response and colour of a metal", "method": {"name": "r²SCAN+rVV10", "program": "dft", "known_error": "In our tests on 21 metals, its reflectance near 633 nm missed the measured one by 4 percentage points in the median, but by 19 to 28 in copper, TiN and AuAl₂, and in an earlier test by 38 in VN."}, "notes": ["The spectrum is that of independent particles, without local fields or spin–orbit coupling. The free electrons' damping isn't calculated, but taken as 0.1 eV. The transitions between bands are smeared by 0.1 eV, and their lifetimes, which would smooth peaks and dips, are left out.", "A reflectance is a flat surface's at normal incidence, and the colour is that of its mirror reflection in daylight. They and ε are means over polarisations. The film is free-standing and has that mean ε, and the sunlight is AM1.5G. The sphere is far smaller than the wavelength, and a value for a range is a mean over photon energy. The dip is the lowest clear local minimum from 390 to 750 nm, and its place is only rough."], "caution": "The crystal's structure or ground state is in some doubt; see the notes after the results.", "structure": {"cell": {"a": 17.342, "b": 4.732, "c": 11.472, "beta": 122.91}, "sites": [["Cs", "4i", 0.0588, 0, 0.216], ["Cs", "4i", 0.1803, 0, 0.7544], ["Se", "4i", 0.2911, 0, 0.4938], ["Se", "4i", 0.4535, 0, 0.5552], ["Cl", "4i", 0.1603, 0, 0.0395]], "relaxed_in": "r²SCAN+rVV10", "starting_structure": "a calculated one from the Alexandria database"}, "values": {"unscreened_plasma_energy_of_free_electrons_eV": null, "polarisation_of_plasmon_and_onset": "none, as they are those of the mean ε", "lowest_plasmon_eV": null, "interband_onset_eV": null, "reflectance_percent": {"450 nm": 17, "550 nm": 12, "633 nm": 18, "650 nm": 19}, "permittivity_at_633_nm": {"ε1": 1.6, "ε2": 2.6}, "dip_in_reflectance": {"wavelength_nm": 570, "reflectance_percent": 10}, "interband_ε2": {"0.5 eV": 8.7, "0.75 eV": 7.3, "1 eV": 11, "1.25 eV": 6.4, "1.5 eV": 4.7, "2 eV": 2.3, "3 eV": 2.0, "5 eV": 3.2}, "colour_CIELAB": {"L*": 44, "a*": 3, "b*": -8, "C*": 9}, "sunlight_absorbed_by_an_opaque_piece_percent": 78, "daylight_through_a_10_nm_film_percent": 79, "width_of_hyperbolic_range_eV": 0.0, "absorption_of_a_small_sphere_in_water_um2_per_um3": {"400 to 700 nm": 12, "700 to 1350 nm": 7.7}, "mean_interband_ε2_from_800_to_2500_nm": 7.6}, "ground_state": {"method": "r²SCAN+rVV10", "program": "dft", "energy_above_hull_meV_per_atom": 106, "magnetic_order": "none"}, "notes_on_the_results": {"notes": ["In this method it is a semimetal, whose few free carriers depend on how the Fermi level is smeared. Their plasma energy comes out about 0.4 eV (0.5 along b, 0.3 along a and 0.0 perpendicular to the ab plane), which is too rough to count as a value, and the plasmon gets none either.", "Up to 8 eV, the mean ε₂ of the transitions between bands has local peaks of 11 at 1.0 eV, 4.3 at 2.5 eV, 2.1 at 3.1 eV and 3.2 at 5.0 eV. It is already over 1 at 0.3 eV, the lowest energy that is looked at, so no onset is given.", "At 633 nm, by axis, ε is 0.35 + 4.6i at 4° from a, 1.2 + 3.0i along b and 3.4 + 0.09i nearly perpendicular to the ab plane. Depending on the polarisation, the reflectance runs from 9 to 28%, a contrast of 19 points.", "Between 0.5 and 5 eV, a small sphere of it in water absorbs with its most prominent peak at 2.00 eV, where its cross-section for each volume is 16 μm² per μm³ and ε is 0.74 + 4.4i for the polarisation that absorbs most. By 5 eV that cross-section has risen further, to 25. The sphere's plasmon needs ε₁ near −3.5 and a small ε₂.", "From 5.06 eV to 5.91 eV, ε₁ is negative for one polarisation and positive for another, and that is the widest of several such stretches. But to count as hyperbolic it has to be larger in size than ε₂ in both, and no such range is 0.05 eV wide. Within that stretch it comes nearest at 5.40 eV, where ε is −2.2 + 2.7i along a and 4.7 + 1.6i perpendicular to the ab plane.", "The remaining notes are on the crystal's structure and ground state.", "The ground state's bands, in r²SCAN+rVV10, touch or overlap only slightly, and that functional can close a real gap."]}, "run_times": {"this_property": ["r²SCAN+rVV10 single point with independent-particle optics (10 atoms, 96 k-points, 48-point k-mesh for the optics, 161 bands, k·p interpolation between the k-points): 58 s on 16 vCPUs (Intel Xeon)."]}}